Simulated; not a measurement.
{"formula": "Sc5Pb3", "space_group": "P6_3/mcm", "property": "relaxed structure and ground state", "method": {"name": "rev-vdW-DF2", "program": "VASP 6.6.1", "in_general": "The crystal is relaxed with density functional theory in VASP, a plane-wave PAW code, using rev-vdW-DF2, a nonlocal van der Waals functional, with spin. DFT starts from a learned potential's guess (PET-MAD or PET-OMat) where that lies near the starting structure, and from the starting structure too where the guess goes far. A few collinear magnetic orders are tried wherever a moment survives, and the relaxation keeps the starting symmetry unless such an order lowers it. All this is at 0 K, for perfectly ordered crystals, without zero-point energy, spin–orbit coupling or a Hubbard U. VASP gives the energies, forces and stresses, and our own optimiser moves the atoms and the cell, with the stress corrected for the finite cutoff."}, "values": {"volume_Å3_per_atom": 23.96, "density_g_per_cm3": 7.33, "formation_energy_eV_per_atom": -0.503, "band_gap_eV": 0.0, "magnetic_order": "none"}, "structure": {"cell": {"a": 8.494, "c": 6.135}, "sites": [["Sc", "4d", "1/3", "2/3", 0], ["Sc", "6g", 0.2346, 0, 0.25], ["Pb", "6g", 0.6065, 0, 0.25]], "relaxed_in": "rev-vdW-DF2", "starting_structure": "a measured one from the Crystallography Open Database", "before_relaxation": {"space_group": "P6_3/mcm", "cell": {"a": 8.467, "c": 6.158}, "sites": [["Sc", "4d", "1/3", "2/3", 0], ["Sc", "6g", 0.24, 0, 0.25], ["Pb", "6g", 0.606, 0, 0.25]]}}, "measured": ["Measured at an unlisted temperature: a = 8.467 Å and c = 6.158 Å (Jeitschko and Parthé, Acta Crystallographica 19, 275, 1965; COD 2310215). The relaxed volume is 0.3% larger. In the measured cell, the relaxed fractional coordinates put every atom within 0.05 Å of its measured place."], "notes_on_the_results": {"notes": ["Relaxed Sc₅Pb₃: space group P6_3/mcm, 16 atoms in the primitive cell, 23.96 Å³ per atom, 7.33 g/cm³", "Neighbours: Sc1 has 6 Pb at 3.03 Å and 8 Sc (2 at 3.07 and 6 at 3.67 Å). Sc2 has 5 Pb (2 at 2.91, 1 at 3.16 and 2 at 3.35 Å) and 10 Sc (2 at 3.45, 4 at 3.66 and 4 at 3.67 Å). Pb has 9 Sc at 2.91 to 3.35 Å and 2 Pb at 3.56 Å.", "Formation energy: −0.503 eV per atom, from hcp Sc (space group P6_3/mmc) and fcc Pb (space group Fm-3m).", "Magnetism: no moments. No lower state came from starting with parallel or opposed spins.", "Band gap (rev-vdW-DF2): none, so it is a metal. The density of states at the Fermi level, averaged over about 0.1 eV, is 0.70 per eV per atom."]}, "run_times": {"this_calculation": ["The learned potential PET-MAD, first guess at the structure, which DFT may not use (16 atoms): 13 s on 4 vCPUs (AMD EPYC).", "VASP, rev-vdW-DF2 single point, 10 runs (16 atoms): from 91 s (80 k-points, light settings) to 4.7 min (175 k-points) on 32 vCPUs, summing to 28 min.", "The learned potential PET-OMat, finite-difference Hessian to precondition DFT's relaxation (16 atoms): 9 s on 4 vCPUs (AMD EPYC).", "VASP, rev-vdW-DF2 relaxation (16 atoms, 80 k-points, 3 steps): 4.6 min on 32 vCPUs (Intel Xeon).", "VASP, rev-vdW-DF2 single point with band energies (16 atoms, 175 k-points, bands at 64 k-points): 7.5 min on 32 vCPUs (AMD EPYC).", "Together these used 21 vCPU-hours."]}}